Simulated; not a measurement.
{"formula": "Nb2P4O15", "space_group": "P-1", "property": "refractive index and optical absorption", "method": {"name": "r²SCAN by independent particles, moved to HSE06's gap, without excitons, local fields, phonons or spin–orbit coupling", "program": "dft", "known_error": "In our tests on 54 crystals with direct gaps over 1.2 eV, it missed the refractive index measured below the gap by 3% on average, while Abbe numbers were about a quarter too high, and absorption near the edge was often only half the measured."}, "notes": ["The onsets share the error of HSE06's gap. In our tests on 35 oxides of early transition metals to which it gave over 4 eV, HSE06's gap was always wider than the measured one, mostly an edge of absorption, by 1.0 eV on average.", "The remaining notes are on the crystal's structure and ground state.", "In a wide-gap oxide of Ti, V, Nb, Ta, Mo or W, the gap in r²SCAN is typically 0 to 15% below the measured edge of absorption, by our tests."], "values": {"refractive_index_at_long_wavelengths": 1.68, "electronic_permittivity": 2.83, "refractive_index_at_589_nm": 1.71, "refractive_index_at_589_nm_by_polarisation": {"at 7° from b": 1.67, "at 17° from c": 1.72, "at 15° from a": 1.73}, "birefringence_at_long_wavelengths": 0.059, "birefringence_at_589_nm": 0.062, "abbe_number": 42, "onset_of_direct_absorption_at_1_per_μm_eV": 5.42, "onset_above_band_gap_eV": 0.12, "onset_of_direct_absorption_at_10_per_μm_eV": 5.67, "direct_absorption_at_589_nm_per_μm": 0, "efficiency_of_an_ideal_solar_cell_0.5_μm_thick_by_direct_absorption_percent": 0.0}, "structure": {"cell": {"a": 6.686, "b": 8.428, "c": 11.06, "alpha": 74.47, "beta": 89.27, "gamma": 89.57}, "sites": [["Nb", "2i", 0.2358, 0.2933, 0.154], ["Nb", "2i", 0.2551, 0.2974, 0.6471], ["P", "2i", 0.0609, 0.6825, 0.5955], ["P", "2i", 0.1199, 0.9137, 0.1206], ["P", "2i", 0.3785, 0.9163, 0.6223], ["P", "2i", 0.4418, 0.6803, 0.1032], ["O", "1a", 0, 0, 0], ["O", "1f", 0.5, 0, 0.5], ["O", "2i", 0.0038, 0.2099, 0.791], ["O", "2i", 0.0193, 0.3181, 0.5314], ["O", "2i", 0.0266, 0.3331, 0.0662], ["O", "2i", 0.1, 0.2747, 0.3206], ["O", "2i", 0.1759, 0.5282, 0.6578], ["O", "2i", 0.2104, 0.8333, 0.5618], ["O", "2i", 0.2166, 0.0443, 0.1711], ["O", "2i", 0.2752, 0.049, 0.6695], ["O", "2i", 0.2931, 0.8323, 0.0586], ["O", "2i", 0.3212, 0.5254, 0.1525], ["O", "2i", 0.4335, 0.3371, 0.533], ["O", "2i", 0.4401, 0.3166, 0.0143], ["O", "2i", 0.4303, 0.2816, 0.7961], ["O", "2i", 0.4987, 0.7972, 0.7155]], "relaxed_in": "r²SCAN", "starting_structure": "a calculated one from the Open Quantum Materials Database"}, "ground_state": {"method": "r²SCAN", "program": "dft", "energy_above_hull_meV_per_atom": 16, "magnetic_order": "none"}, "notes_on_the_results": {"notes": ["Every transition is moved up by 1.23 eV, which makes the least direct gap 5.35 eV, as in HSE06. The band gap in HSE06 is 5.30 eV, and without phonons nothing is absorbed between the two.", "The transition across r²SCAN's least direct gap, at Γ, is weak: its Kane energy 2|p|²/m is 0.07 eV, as a mean over polarisations. That is summed over the 2 transitions within about 0.03 eV of the lowest. The first transition at that point whose mean Kane energy is 1 eV or more lies 1.76 eV higher.", "Some polarisation reaches 1 per μm at 5.37 eV, and at 5.55 eV all of them do, a spread of 0.18 eV. The first polarisation lies at 23° from b and the last at 44° from a, 74° apart.", "Up to 12 eV, the mean ε₂, smoothed by 0.1 eV, has peaks of 1.4 at 6.2 eV, 3.4 at 7.5 eV and 2.8 at 10.8 eV."]}, "run_times": {"this_property": ["HSE06 single point with band energies (42 atoms, 12 k-points, bands at 6 k-points): 30 s on 32 vCPUs (AMD EPYC).", "r²SCAN single point with independent-particle optics (42 atoms, 36 k-points, 18-point k-mesh for the optics, 283 bands, k·p interpolation between the k-points): 59 s on 16 vCPUs (AMD EPYC).", "r²SCAN single point with independent-particle optics (42 atoms, 36 k-points, 1 k-point for the optics, 93 empty bands): 30 s on 16 vCPUs (AMD EPYC).", "Together these used 40 vCPU-minutes."]}}